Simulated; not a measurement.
{"formula": "Sr2PbSnO6", "space_group": "P2_1/c", "property": "relaxed structure and formation energy", "method": {"name": "r²SCAN", "program": "dft", "known_error": "On oxides and halides in our tests, it missed measured formation enthalpies by 0.07 eV per atom and volumes by 1% on average. Its competing phases and elements may have used any of our builds. Put on one zero, their energies agreed within 0.13 meV per atom in nine of ten, but about one magnetic run in fifty ended in another state."}, "notes": ["A learned potential took the relaxation's first steps, and DFT finished it. No distortion of lower symmetry was looked for, except any that an order of spins or orbitals brings, so the crystal may be unstable against one.", "The values with spin–orbit coupling rest on a further run, with no atom moved. All the others leave it out. In our tests on four compounds of Pb, formation energies lay 0.12 eV per atom below measured enthalpies on average without the coupling, and 0.03 below with it.", "The hull is built from a list of measured and predicted phases of these elements, in the same method. Most of those were relaxed by a learned potential and then loosely by DFT, which in a few left the potential's cell as it was.", "Without spin–orbit coupling, which lowers free atoms of Tl, Pb, Bi and Po, the cohesive energy is too high.", "A label such as O1 counts that element's sites, in the structure's order.", "The formation energy is relative to fcc Sr (ferromagnetic in r²SCAN, unlike the real metal; the moments lower that metal by about 8 meV per Sr atom), fcc Pb, grey Sn and O₂ molecules.", "Our list of phases has no other structure of this formula, so none was compared.", "The gap of an oxide of Zn, Cd, In or tetravalent Sn in r²SCAN is often half the real one."], "values": {"formation_energy_eV_per_atom": -2.2, "energy_above_hull_meV_per_atom": 8, "cohesive_energy_eV_per_atom": 4.87, "band_gap_eV": 1.59, "gap_is_direct": false, "least_direct_gap_eV": 1.67, "density_g_per_cm3": 7.08, "volume_Å3_per_atom": 14.0, "magnetic_order": "none", "formation_energy_with_spin_orbit_eV_per_atom": -2.172, "band_gap_with_spin_orbit_eV": 1.6, "least_direct_gap_with_spin_orbit_eV": 1.67, "dimensions_of_bonding": 3, "is_polar": false, "nearest_neighbours_Å": {"Sn–O": 2.07, "Pb–O": 2.17, "Sr–O": 2.5}, "neighbours": {"Sr": "8 O at 2.50 to 2.90 Å [2 more O at 3.35 to 3.37 Å]", "Pb": "6 O (4 at 2.17 and 2 at 2.18 Å) [PbO₆ octahedron]", "Sn": "6 O at 2.07 Å [SnO₆ octahedron]", "O1": "1 Sn at 2.07 Å, 1 Pb at 2.17 Å (Sn–O–Pb 152°) and 2 Sr at 2.50 and 2.60 Å", "O2": "1 Sn at 2.07 Å, 1 Pb at 2.17 Å (Sn–O–Pb 153°) and 3 Sr (1 at 2.52, 1 at 2.78 and 1 at 2.90 Å)", "O3": "1 Sn at 2.07 Å, 1 Pb at 2.18 Å (Sn–O–Pb 152°) and 3 Sr (1 at 2.52, 1 at 2.78 and 1 at 2.90 Å)"}, "shortest_distances_of_other_pairs_Å": {"Sr–Sn": 3.39, "Sr–Pb": 3.39}, "lowest_mixture_of_other_formulas": [{"formula": "SrPbO3", "space_group": "Pnma", "share_of_atoms": 0.5, "formation_energy_eV_per_atom": -1.933, "structure_is_from": "the Materials Project"}, {"formula": "SrSnO3", "space_group": "Pnma", "share_of_atoms": 0.5, "formation_energy_eV_per_atom": -2.482, "structure_is_from": "the Materials Project"}], "energy_above_that_mixture_meV_per_atom": 8}, "structure": {"cell": {"a": 5.8, "b": 5.871, "c": 10.058, "beta": 125.13}, "sites": [["Sr", "4e", 0.2596, 0.0406, 0.7502], ["Pb", "2a", 0, 0, 0], ["Sn", "2d", 0.5, 0, 0.5], ["O", "4e", 0.173, 0.0255, 0.2566], ["O", "4e", 0.2576, 0.7031, 0.0433], ["O", "4e", 0.3443, 0.2155, 0.0451]], "relaxed_in": "r²SCAN", "before_relaxation": {"source": "a calculated one from the Alexandria database", "space_group": "P2_1/c", "cell": {"a": 5.866, "b": 5.962, "c": 10.191, "beta": 125.07}, "sites": [["Sr", "4e", 0.2609, 0.0438, 0.75], ["Pb", "2a", 0, 0, 0], ["Sn", "2d", 0.5, 0, 0.5], ["O", "4e", 0.168, 0.0305, 0.257], ["O", "4e", 0.2579, 0.7011, 0.046], ["O", "4e", 0.3503, 0.2141, 0.0484]]}}, "notes_on_the_results": {"notes": ["Through its 8 O, Sr shares faces with 1 Pb and 1 Sn, edges with 4 Sr, 2 Pb and 2 Sn, and corners with 6 Sr, 1 Pb and 1 Sn. Through its 6 O, Pb shares faces with 2 Sr, edges with 4 Sr, and corners with 2 Sr and 6 Sn. Through its 6 O, Sn shares faces with 2 Sr, edges with 4 Sr, and corners with 2 Sr and 6 Pb.", "No moments survive from a start with parallel spins.", "The band gap is indirect, from the zone-boundary point k = (0.5, 0.5, −0.5) to Γ. The least direct gap lies at Γ. Here k is in the reciprocal axes of the conventional cell."]}, "run_times": {"relaxation_and_ground_state": ["The learned potential PET-MAD, first guess at the structure, which DFT may not use (20 atoms): 11 s on 4 vCPUs (AMD EPYC).", "r²SCAN single point, 2 runs (20 atoms): 5 s (24 k-points) and 12 s (36 k-points, spin-polarised) on 4 vCPUs (AMD EPYC).", "r²SCAN single point (20 atoms, 150 k-points): 12 s on 16 vCPUs (Intel Xeon).", "r²SCAN relaxation (20 atoms, 36 k-points, 4 steps): 5 s on 16 vCPUs (AMD EPYC).", "r²SCAN single point with band energies (20 atoms, 36 k-points, bands at 97 k-points): 21 s on 16 vCPUs (Intel Xeon).", "r²SCAN single point with band energies, 2 runs (20 atoms, 36 k-points): 22 s (bands at 20 k-points) and 22 s (bands at 10 k-points) on 4 vCPUs (Intel Xeon).", "r²SCAN+SOC single point with band energies (20 atoms, 24 k-points, bands at 13 k-points): 13 s on 16 vCPUs (Intel Xeon).", "Together these used 18 vCPU-minutes."]}}